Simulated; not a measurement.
{"formula": "Sr3Zn2P4", "space_group": "C2/m", "property": "lattice thermal conductivity", "of": {"temperature_K": 300}, "method": {"name": "the phonons' Boltzmann equation with three-phonon, four-phonon and isotope scattering but none by electrons, and wave-like tunnelling between branches, on forces from r²SCAN", "program": "The DFT code, phono3py 4.13 and FourPhonon 1.3, with our own scripts for the force constants", "known_error": "In our test of r²SCAN near 300 K on 44 crystals that are bonded in three dimensions, it lay typically 13% above single crystals' measured values and 50% above polycrystals', and one in ten was off by a factor of 2. None of those was a metal or a magnet, or held hydrogen."}, "notes": ["The crystal is taken as perfectly ordered, and any mixing of its elements on one kind of site, as in a solid solution, would usually lower the conductivity, and greatly if their masses differ widely.", "The conductivity is a mean over directions, for the perfect lattice as it is at 0 K, whether or not that survives to this temperature.", "The force constants were fitted to the forces in 158 randomly displaced supercells, without the long-range forces of Born charges, which need a gap.", "In r²SCAN the crystal has no gap, or one of under 0.1 eV. Heat that electrons carry, which is most of a good metal's, is left out, and so is their scattering of phonons. In our test, InAs, InSb and black phosphorus, whose calculated gaps are under 0.1 eV, came within 13% of their measured conductivities. Cu, TiC and θ-TaN came within 15% of the lattice's part in published calculations that have that scattering, but W was 4 times as high. Al was about 2 to 3.5 times as high as published even without it. TiN, HfN, TaC and NbC, which were checked for their high values, were 4 to 9 times as high as published lattice parts.", "The strongest bonds set the cubic forces' share, which says little of a loosely held atom.", "The carriers' medians are weighted by the heat that each mode carries, and that of the free path needn't be the product of the other two. These medians follow whichever modes still carry the heat, so more scattering can raise them.", "Branches are counted from the lowest at each wavevector.", "The phonons' mesh has 1,350 wavevectors, and a listed mode's share of the heat is that of all its equivalent wavevectors together. The modes nearest Γ also stand for the longer waves that the mesh misses, so their shares, and those of the lowest frequencies, depend on the mesh.", "Tunnelling between branches is in the conductivity, and is left out of the shares of the heat and of the medians.", "An element's sites are numbered in the order in which the structure lists them.", "The heat capacity and the diffusivity too are the vibrations' alone.", "The supercells' electrons are smeared by 0.2 eV, which weakens any anomaly that comes from the Fermi surface.", "Wavevectors q are in the reciprocal axes of the conventional cell."], "caution": "The crystal's structure or ground state is in some doubt; see the notes after the results.", "structure": {"cell": {"a": 15.799, "b": 4.2, "c": 6.749, "beta": 112.94}, "sites": [["Sr", "2a", 0, 0, 0], ["Sr", "4i", 0.143, 0, 0.5756], ["Zn", "4i", 0.3287, 0, 0.0339], ["P", "4i", 0.2061, 0, 0.1783], ["P", "4i", 0.4897, 0, 0.3253]], "relaxed_in": "r²SCAN", "starting_structure": "a calculated one, made by putting other elements into a structure from the Materials Project or the Crystallography Open Database and relaxing it with the learned potential PET-OMat"}, "values": {"conductivity_W_per_m_K": 3.3, "conductivity_by_axis_W_per_m_K": {"a": 3.1, "b": 4.0, "c": 2.8}, "principal_conductivities_W_per_m_K": [2.8, 3.2, 4.0], "isotopically_pure_conductivity_W_per_m_K": 3.3, "conductivity_in_100_nm_grains_W_per_m_K": 2.4, "conductivity_by_axis_within_one_100_nm_grain_W_per_m_K": {"a": 2.1, "b": 3.0, "c": 1.9}, "frequency_below_which_heat_is_carried_in_100_nm_grains_cm-1": {"50%": 65, "90%": 150}, "percent_of_heat_by_the_lowest_three_branches_in_100_nm_grains": 71, "lattice_thermal_diffusivity_mm2_per_s": 2.0, "isochoric_heat_capacity_MJ_per_m3_K": 1.69, "heat_carriers": {"median_free_path_nm": 31, "median_speed_km_per_s": 2.6, "median_lifetime_ps": 10, "percent_of_heat_capacity_that_carries_half_the_heat": 1.0}, "frequency_below_which_heat_is_carried_cm-1": {"50%": 54, "90%": 134}, "percent_of_heat_by_frequency_cm-1": {"0 to 20": 7, "20 to 40": 27, "40 to 60": 24, "60 to 80": 20, "80 to 100": 8, "100 to 120": 3, "120 to 140": 3, "140 to 160": 4, "160 to 180": 2, "over 180": 4}, "percent_of_heat_by_branch": {"1": 26, "2": 24, "3": 29, "4": 3, "5": 2, "6": 1, "7 to 27": 14}, "modes_that_carry_the_most_heat": [{"branch": 3, "at": "q = (0, 1/15, 0)", "equivalent_wavevectors": 2, "frequency_cm-1": 27, "speed_km_per_s": 5.0, "lifetime_ps": 46, "percent_of_heat": 2.1}, {"branch": 3, "at": "q = (1/5, 1/15, 0)", "equivalent_wavevectors": 4, "frequency_cm-1": 36, "speed_km_per_s": 5.0, "lifetime_ps": 27, "percent_of_heat": 2.0}, {"branch": 3, "at": "q = (0, 0, 1/9)", "equivalent_wavevectors": 2, "frequency_cm-1": 30, "speed_km_per_s": 5.0, "lifetime_ps": 41, "percent_of_heat": 1.9}, {"branch": 3, "at": "q = (1/5, 0, −1/9)", "equivalent_wavevectors": 2, "frequency_cm-1": 28, "speed_km_per_s": 4.7, "lifetime_ps": 44, "percent_of_heat": 1.8}, {"branch": 3, "at": "q = (1/5, 0, 0)", "equivalent_wavevectors": 2, "frequency_cm-1": 24, "speed_km_per_s": 5.2, "lifetime_ps": 38, "percent_of_heat": 1.4}, {"branch": 3, "at": "q = (1/5, 1/15, −1/9)", "equivalent_wavevectors": 4, "frequency_cm-1": 39, "speed_km_per_s": 4.7, "lifetime_ps": 20, "percent_of_heat": 1.3}, {"branch": 3, "at": "q = (0, 1/15, 1/9)", "equivalent_wavevectors": 4, "frequency_cm-1": 42, "speed_km_per_s": 5.0, "lifetime_ps": 17, "percent_of_heat": 1.3}, {"branch": 2, "at": "q = (1/5, 0, 0)", "equivalent_wavevectors": 2, "frequency_cm-1": 15, "speed_km_per_s": 3.2, "lifetime_ps": 82, "percent_of_heat": 1.2}], "heat_capacity_weighted_anharmonic_linewidth_percent_of_frequency": 2.0, "cubic_forces_at_classical_thermal_displacements_percent_of_harmonic": 21, "four_phonon_percent_of_heat_carrying_phonons_scattering": 5, "tunnelling_percent_of_conductivity": 4}, "ground_state": {"method": "r²SCAN", "program": "dft", "energy_above_hull_meV_per_atom": 2, "magnetic_order": "none"}, "notes_on_the_results": {"notes": ["The direction of the lowest principal value lies 9° from c.", "The conductivity would be 6% higher without four-phonon scattering, and 1% lower in the relaxation-time approximation.", "Our own correction for the longest sound waves, which phono3py's mesh samples poorly, gives 10% of the conductivity.", "The grains' walls are taken to scatter every phonon. The conductivity in grains includes 0.14 W/(m K) of tunnelling, which was calculated again with the walls' scattering added to the modes' widths. The values by axis within one grain include tunnelling.", "Tunnelling isn't calculated again for the mean values without four-phonon scattering and with one isotope of each element, but is held at 0.14 W/(m K).", "By the fitted force constants, the lowest optical mode at Γ is 87 cm⁻¹, moving the atoms mostly along b, with 87% of its kinetic energy on Sr (76% on Sr1 and 11% on Sr2); and the lowest mode of the waves that double the cell, at q = (1, 0, 1/2), is 56 cm⁻¹, moving the atoms mostly along b, with 43% of its kinetic energy on Sr (43% on Sr2), 37% on Zn and 20% on P (13% on P1). A mode can be low because its atoms are heavy, so these shares needn't show which atom is held most loosely.", "A separate calculation of its harmonic spectrum, by frozen waves, found no imaginary mode at its own wavevectors.", "The remaining notes are on the crystal's structure and ground state.", "The ground state's bands, in r²SCAN, touch or overlap only slightly, and that functional can close a real gap."]}, "run_times": {"this_property": ["Drawing of randomly displaced supercells: 2 s on 4 vCPUs (AMD EPYC).", "r²SCAN single point, 162 runs: from 9 s (27 atoms, 3×3×3 k-mesh) to 38 s (45 atoms, 48 k-points) on 16 vCPUs, summing to 43 min.", "phono3py and FourPhonon, phonon Boltzmann transport with three-phonon scattering and randomly sampled four-phonon processes, after a fit of force constants to given forces (9 atoms, 1,350 three-phonon q-points): 5.5 min on 16 vCPUs (AMD EPYC).", "Together these used 13 vCPU-hours."]}}